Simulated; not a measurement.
{"formula": "Mg2Pd5Au2", "space_group": "C2/m", "property": "optical response and colour of a metal", "method": {"name": "r²SCAN", "program": "dft", "known_error": "In our tests on 21 metals, its reflectance near 633 nm missed the measured one by 4 percentage points in the median, but by 19 to 28 in copper, TiN and AuAl₂, and in an earlier test by 38 in VN."}, "notes": ["The spectrum is that of independent particles, without local fields or spin–orbit coupling. The free electrons' damping isn't calculated, but taken as 0.1 eV. The transitions between bands are smeared by 0.1 eV, and their lifetimes, which would smooth peaks and dips, are left out.", "A reflectance is a flat surface's at normal incidence, and the colour is that of its mirror reflection in daylight. They and ε are means over polarisations. The film is free-standing and has that mean ε, and the sunlight is AM1.5G. The sphere is far smaller than the wavelength, and a value for a range is a mean over photon energy.", "r²SCAN puts the filled d bands of Au too high, so any transitions from them begin too low, in a true metal by some tenths of an eV.", "The lowest plasmon is taken as the first energy at which ε₁ rises through zero with an ε₂ under 2, or under 5 if that zero is sharp."], "structure": {"cell": {"a": 12.012, "b": 4, "c": 6.219, "beta": 107.97}, "sites": [["Mg", "4i", 0.1236, 0, 0.6852], ["Pd", "2a", 0, 0, 0], ["Pd", "4i", 0.2215, 0, 0.3301], ["Pd", "4i", 0.3356, 0, 0.0017], ["Au", "4i", 0.4431, 0, 0.6632]], "relaxed_in": "r²SCAN", "starting_structure": "a calculated one from the Alexandria database"}, "values": {"unscreened_plasma_energy_of_free_electrons_eV": 4.81, "least_unscreened_plasma_energy_over_polarisations_eV": 4.48, "polarisation_of_plasmon_and_onset": "in the direction in which the crystal conducts best", "lowest_plasmon_eV": null, "interband_onset_eV": null, "reflectance_percent": {"450 nm": 55, "550 nm": 59, "633 nm": 62, "650 nm": 62}, "permittivity_at_633_nm": {"ε1": -7.8, "ε2": 18}, "interband_ε2": {"0.5 eV": 89, "0.75 eV": 50, "1 eV": 32, "1.25 eV": 26, "1.5 eV": 24, "2 eV": 17, "3 eV": 10, "5 eV": 4.9}, "plasmonic_quality_−ε1/ε2_at_633_nm": 0.44, "colour_CIELAB": {"L*": 81, "a*": 0, "b*": 4, "C*": 4}, "sunlight_absorbed_by_an_opaque_piece_percent": 35, "daylight_through_a_10_nm_film_percent": 27, "width_of_hyperbolic_range_eV": 0.0, "absorption_of_a_small_sphere_in_water_um2_per_um3": {"400 to 700 nm": 20, "700 to 1350 nm": 5.1}, "mean_interband_ε2_from_800_to_2500_nm": 40}, "ground_state": {"method": "r²SCAN", "program": "dft", "energy_above_hull_meV_per_atom": 41, "magnetic_order": "none"}, "notes_on_the_results": {"notes": ["The free electrons' plasma energy is 4.81 eV (5.4 along a, 4.5 along b and 4.5 perpendicular to the ab plane). The plasmon is given for light polarised in the direction in which the crystal conducts best. That polarisation's ε₁ first rises through zero at 7.51 eV, but with an ε₂ of 2.6 that is too damped to count as a plasmon. With such a loss a zero counts only if its width is under a fifth of its energy, and this one's width is 5.70 eV. That polarisation has no plasmon up to 24 eV.", "For light polarised in the direction in which the crystal conducts best, the ε₂ of the transitions between bands is already over 1 at 0.3 eV, the lowest energy that is looked at, so no onset is given.", "At 633 nm, depending on the polarisation, the reflectance runs from 61 to 63%, a contrast of 3 points by the unrounded values.", "The absorption of a small sphere of it in water has no strong, clear peak between 0.5 and 5 eV, but rises to 95 μm² per μm³ by 5 eV. The sphere's plasmon needs ε₁ near −3.5 and a small ε₂.", "From 6.80 eV to 7.52 eV, ε₁ is negative for one polarisation and positive for another. But to count as hyperbolic it has to be larger in size than ε₂ in both, and no such range is 0.05 eV wide. Within that stretch it comes nearest at 7.26 eV, where ε is −0.28 + 2.9i perpendicular to the bc plane and 0.29 + 2.9i along b."]}, "run_times": {"this_property": ["r²SCAN single point with independent-particle optics (9 atoms, 432 k-points, 144 bands, k·p interpolation between the k-points): 2.4 min on 4 vCPUs (AMD EPYC)."]}}